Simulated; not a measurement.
{"formula": "Li4Tb3BiS8", "space_group": "R-3m", "property": "electric field gradients and quadrupole couplings", "method": {"name": "r²SCAN", "program": "our DFT code", "known_error": "In our tests on 74 crystals, 83 quadrupole couplings of various elements lay typically 10% from the measured ones, and within 25% four times in five, though small ones can be far off."}, "notes": ["The gradients are for atoms at rest. Vzz is the tensor's principal value of largest size. A coupling is the size of eQVzz/h, for the isotope's tabulated quadrupole moment Q (Stone, IAEA, INDC(NDS)-0833, 2021, and for Bi arXiv:2503.19488). A site's number counts its element's sites in the structure's order. The gradients are calculated with harder PAW data than usual, which can change the gradients at elements other than Bi by about a tenth.", "Spin–orbit coupling is left out, which can move the gradients at and beside Bi. In our tests it moved some heavy elements' by next to nothing, and Bi's in Bi₂Se₃ by over half.", "Any hyperfine field from the 4f moments of Tb is left out.", "The remaining notes are on the crystal's structure and ground state.", "Tb is calculated as trivalent, with its 4f electrons held in the core, so their moment and levels are left out. Its PAW file is pslibrary's, regenerated with an added f projector that was set by agreement with VASP.", "The gap in r²SCAN is usually too narrow, but the 4f levels that are left out, above all Pr's and Tb's, can really lie inside a wide gap, and make the real one narrower still.", "With spin–orbit coupling a gap in r²SCAN is usually too narrow, so it needn't be nearer the real one than the gap without.", "The ground state's values with spin–orbit coupling are our DFT code's without it, plus the changes that VASP finds in r²SCAN, since our DFT code can't add it with our PAW files that hold 4f electrons in the core."], "caution": "Some of these results are doubtful; see the notes after them.", "values": {"sites": {"Li1": {"Vzz_1e21_V_per_m2": 0.017, "asymmetry": 0.0, "isotope": "7Li", "quadrupole_coupling_size_MHz": 0.016, "highest_NQR_line_MHz": 0.008}, "Li2": {"Vzz_1e21_V_per_m2": 0.023, "asymmetry": 0.33, "isotope": "7Li", "quadrupole_coupling_size_MHz": 0.022, "highest_NQR_line_MHz": 0.011}, "Tb": {"Vzz_1e21_V_per_m2": null}, "Bi": {"Vzz_1e21_V_per_m2": -1.66, "asymmetry": 0.0, "Vzz_axis": "along c", "isotope": "209Bi", "quadrupole_coupling_size_MHz": 17.0, "highest_NQR_line_MHz": 2.83}, "S1": {"Vzz_1e21_V_per_m2": -0.48, "asymmetry": 0.0, "isotope": "33S", "quadrupole_coupling_size_MHz": 0.805, "highest_NQR_line_MHz": 0.403}, "S2": {"Vzz_1e21_V_per_m2": 5.43, "asymmetry": 0.08, "isotope": "33S", "quadrupole_coupling_size_MHz": 9.1, "highest_NQR_line_MHz": 4.56}}}, "structure": {"cell": {"a": 7.882, "c": 18.612}, "sites": [["Li", "3a", 0, 0, 0], ["Li", "9e", 0.5, 0, 0], ["Tb", "9d", 0.5, 0, 0.5], ["Bi", "3b", 0, 0, 0.5], ["S", "6c", 0, 0, 0.2497], ["S", "18h", 0.1641, 0.8359, 0.0821]], "relaxed_in": "r²SCAN", "starting_structure": "a calculated one from the Alexandria database"}, "ground_state": {"method": "r²SCAN", "program": "our DFT code", "energy_above_hull_meV_per_atom": 2, "magnetic_order_without_4f_moments": "none"}, "notes_on_the_results": {"notes": ["In 10²¹ V/m², Vzz comes out as −1.82 (asymmetry 0.85) at Tb. That isn't given as a value, since the 4f electrons are frozen as a round shell, which leaves out their own gradient.", "By Löwdin's projections, Bi's p orbital along the axis of Vzz holds 0.71 electrons, and the two across it 0.70 each on average. These counts move charge from anions to cations, so they compare only between sites with like neighbours, and to about 0.03 electron. In our tests an imbalance of under 0.2 electron followed the gradient poorly.", "Where the asymmetry is near 1, Vzz's sign and axis say little.", "The remaining notes are on the crystal's structure and ground state.", "The ground state's band edges weren't searched for again with spin–orbit coupling, so its gap with that may be too wide."]}, "run_times": {"this_property": ["Our DFT code, r²SCAN single point with electric field gradients (16 atoms, 5×5×5 k-mesh, 800 eV cutoff): 40 s on 4 vCPUs (Intel Xeon).", "Our DFT code, r²SCAN single point (16 atoms, 5×5×5 k-mesh): 26 s on 4 vCPUs (Intel Xeon).", "Together these used 4.4 vCPU-minutes."]}}